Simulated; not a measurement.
{"material": "amorphous SiO₂/largely crystalline HfO₂ with an oxide layer of 50% Li and 50% Sn, at 3.6×10¹⁴ cations/cm²", "family": "thinner and thicker dipole layers between amorphous silica and largely crystalline hafnia", "design": {"dopant": "Sn", "codopant": "Li", "share": 50, "cations": 4}, "added_cations_1e14_per_cm2": {"Li": 1.81, "Sn": 1.81}, "method": "Learned potentials made this structure. NEP89 quenched the two films, and PET-MAD relaxed them, and then, with every mass set to 25 u, melted the middle of the stack at 5000 K, held it at 3200 K for 4.5 ps, cooled it to 1400 K in 9 ps and then to 100 K, and relaxed it. r²SCAN at 500 eV (PAW, Γ point, dipole correction) then relaxed it for up to 12 steps, towards 0.12 eV/Å. Atoms tagged 0 stayed where the potentials put them, and those tagged 2 moved as one body. The undoped stacks' and crystalline oxides' values were calculated beforehand in the DFT code, with the same PAW files. A threshold shift is the vacuum step of a blank, which is the same stack with a layer of HfO₂, less this stack's. The blank's layer has as many cations as this one. What HSE06 adds to the blank is taken from a blank with eight. No cell was tested for whether bonds still join the silica to the hafnia.", "check_against_measurements": "At this dose the method failed its check. With La, Al and Y, mean shifts from the blank were 0.165 V off, where predicting no shift gives 0.166, though the three came out in the measured order. From the stack with no layer, which wasn't the check's zero, they were 0.05 V off. The measured values were interpolated or scaled from other doses, and the other elements and quantities are unchecked at this one. No measured shift was compared for Li. No measured shift was compared for Sn.", "limits": "There is no silicon channel, gate metal or fixed charge, and the layer was put at the interface by hand. The potentials have no explicit long-range electrostatics. PET-MAD's energies favour large dipoles more than r²SCAN's do, so it probably exaggerates differences between layers. The slab's free faces can set its gap. The melt's height is fixed by an assumed volume for each oxide, which the added thickness mostly repeats.", "note": "This is one small glass. Its step scatters from glass to glass by 0.6 to 1.2 V, depending on the layer, so only the mean of many is a prediction. A state's shares are as the DFT code divides it among the atoms, and another division would give other shares.", "zero_of_the_shifts": "The blank only adds HfO₂ to HfO₂, which should shift nothing, yet its vacuum step lies 0.21 ± 0.05 V from that of the stack with no layer, for an unknown cause. So the zero of these shifts is unsure by about that much, and those from the blank were mostly more negative than the measured ones.", "threshold_shift_of_all_cells_V": {"mean": -0.306, "standard_error": 0.077, "cells": 124, "mean_from_the_stack_with_no_layer": -0.094}, "r2SCAN": {"vacuum_step_hafnia_less_silica_eV": -0.344, "slab_gap_eV": 2.374, "highest_filled_state_shares": {"O": 0.95, "Si": 0.0, "Hf": 0.05, "Li": 0.0, "Sn": 0.0}, "lowest_empty_state_shares": {"O": 0.52, "Si": 0.03, "Hf": 0.05, "Li": 0.01, "Sn": 0.4}, "threshold_shift_V": -0.845, "largest_force_left_eV_per_angstrom": 0.302, "dopants": {"Li": {"effective_coordination_number": 3.42, "oxygen_bond_angstrom": 2.025, "share_of_its_oxygens_on_Si": 0.71, "share_of_its_oxygens_on_Hf": 0.57}, "Sn": {"effective_coordination_number": 5.18, "oxygen_bond_angstrom": 2.056, "share_of_its_oxygens_on_Si": 0.3, "share_of_its_oxygens_on_Hf": 0.7}}, "Si_O_Si_bridges": 42, "oxygens_on_one_Si": 12, "O_O_bonds": 0}, "structure_from_the_learned_potentials": {"cell_angstrom": [10.5, 10.5, 27.0], "elements": "O O Si O O O O O O O Si O O O Si Si O O Si Si O O Si Si O O Si O Si Si O Si Si Si Si Si O Si Si O Si O Si O O O O O Si O O O O O O Si O O O O O O O Si O O Si O O O O O O Hf Hf Hf O O O Hf O O O O O Hf O O O Hf Hf Hf O O O Hf O O O O O Hf O O O O O O O Hf O O O O Hf O Hf O O Hf Hf O O O Hf O O O O O Hf O Hf Hf Hf Hf O Hf O O O Hf O Hf Li O Sn Sn O O O O Li", "tags": "101000101101001011110110100000111000111111111010111100001000001000010111221122212111221111121222212112122121221211111212211122222221111211122221111111111", "positions_angstrom": [[8.472, 8.436, 9.93], [10.096, 2.97, 5.934], [0.383, 10.138, 11.282], [10.276, 7.886, 8.057], [8.275, 9.634, 7.414], [0.673, 5.413, 7.176], [8.411, 5.096, 10.163], [6.567, 9.819, 5.269], [1.23, 6.565, 9.646], [0.614, 1.169, 11.772], [7.968, 6.648, 6.283], [7.414, 7.4, 12.237], [10.433, 0.871, 7.479], [6.603, 4.826, 8.275], [7.156, 7.961, 10.759], [10.237, 1.318, 5.924], [8.762, 1.6, 13.089], [4.352, 4.352, 12.908], [3.077, 0.865, 14.692], [1.739, 5.25, 10.385], [8.426, 7.992, 5.427], [3.275, 2.606, 10.992], [5.699, 3.745, 12.309], [3.906, 7.888, 7.833], [2.24, 5.522, 11.884], [9.047, 0.356, 5.3], [1.273, 0.52, 8.31], [5.052, 3.951, 6.453], [8.095, 9.594, 5.801], [8.754, 8.41, 8.366], [5.994, 4.219, 10.781], [4.566, 9.128, 10.786], [3.059, 2.852, 9.399], [2.573, 0.771, 5.77], [4.541, 2.48, 6.904], [5.128, 10.182, 5.934], [4.398, 8.343, 12.206], [9.991, 2.281, 12.227], [8.657, 10.466, 13.12], [7.154, 10.012, 13.482], [6.826, 5.217, 9.816], [6.183, 9.264, 10.645], [4.005, 1.503, 11.951], [2.767, 4.448, 9.381], [0.456, 4.296, 10.491], [2.347, 10.496, 7.205], [3.131, 1.89, 15.883], [4.578, 6.407, 7.684], [9.508, 3.928, 9.927], [9.147, 2.676, 10.867], [6.353, 6.739, 10.041], [5.481, 2.089, 12.309], [7.896, 7.128, 7.852], [5.435, 1.147, 6.616], [3.135, 2.264, 6.108], [9.962, 4.317, 6.896], [9.3, 9.92, 11.726], [4.354, 2.448, 8.511], [2.32, 7.533, 7.594], [6.473, 6.124, 5.926], [8.878, 5.3, 6.173], [1.109, 0.936, 5.089], [3.987, 8.512, 9.384], [0.96, 6.769, 8.07], [9.624, 3.639, 8.343], [4.681, 8.892, 6.819], [5.628, 5.337, 7.077], [1.832, 1.932, 8.904], [3.78, 10.468, 5.01], [1.176, 9.074, 12.26], [0.35, 3.357, 13.051], [0.835, 10.118, 9.668], [5.94, 5.589, 19.979], [7.195, 2.087, 21.561], [7.281, 6.131, 13.801], [6.039, 2.036, 17.868], [8.664, 5.591, 20.166], [5.941, 2.088, 19.979], [5.903, 0.338, 21.935], [0.917, 5.421, 17.914], [5.902, 7.344, 21.935], [1.809, 10.453, 15.059], [4.789, 3.786, 18.323], [10.128, 5.511, 16.37], [0.648, 3.84, 21.927], [9.78, 7.339, 20.454], [5.1, 8.839, 16.047], [2.533, 4.494, 14.915], [7.33, 3.801, 18.056], [5.505, 8.976, 13.878], [8.994, 0.196, 16.416], [7.198, 9.086, 21.561], [7.291, 7.206, 17.914], [3.416, 2.09, 20.175], [5.944, 9.084, 19.977], [9.778, 3.839, 20.453], [0.649, 0.339, 21.928], [2.113, 7.284, 17.544], [8.665, 9.088, 20.167], [4.783, 7.433, 18.259], [0.049, 8.518, 16.078], [4.528, 7.342, 20.465], [4.675, 5.602, 16.371], [8.345, 7.338, 21.984], [3.09, 3.84, 21.987], [10.033, 7.382, 18.317], [5.902, 3.842, 21.936], [2.282, 4.175, 17.637], [8.343, 3.839, 21.979], [1.94, 9.088, 21.56], [10.025, 3.936, 18.346], [0.648, 7.339, 21.928], [5.624, 7.013, 14.268], [6.959, 4.162, 13.267], [6.128, 5.531, 17.832], [2.952, 1.778, 13.243], [3.729, 3.713, 16.384], [0.691, 5.583, 19.971], [8.846, 7.085, 14.461], [1.942, 5.587, 21.559], [7.197, 5.589, 21.56], [7.833, 9.038, 16.337], [10.219, 0.034, 17.97], [4.944, 0.304, 18.302], [9.779, 0.34, 20.455], [3.413, 9.092, 20.175], [3.089, 0.34, 21.99], [3.414, 5.591, 20.173], [0.688, 2.087, 19.973], [8.345, 0.338, 21.982], [4.529, 0.34, 20.466], [4.351, 0.039, 14.171], [8.797, 7.186, 16.431], [0.811, 8.812, 17.917], [6.21, 9.131, 17.779], [4.53, 3.842, 20.464], [8.725, 2.138, 15.902], [2.326, 3.906, 13.143], [7.527, 5.436, 16.027], [0.69, 9.085, 19.973], [8.661, 2.088, 20.166], [1.942, 2.089, 21.559], [3.088, 7.34, 21.988], [8.83, 3.915, 16.767], [6.946, 2.521, 14.58], [7.408, 0.519, 17.679], [0.967, 8.876, 14.266], [3.752, 7.36, 16.353], [9.654, 10.067, 14.362], [2.635, 7.697, 14.642], [5.626, 2.727, 16.062], [3.973, 0.132, 11.112], [3.538, 6.739, 12.932]]}, "structure_after_r2SCAN": {"cell_angstrom": [10.5, 10.5, 27.0], "elements": "O O Si O O O O O O O Si O O O Si Si O O Si Si O O Si Si O O Si O Si Si O Si Si Si Si Si O Si Si O Si O Si O O O O O Si O O O O O O Si O O O O O O O Si O O Si O O O O O O Hf Hf Hf O O O Hf O O O O O Hf O O O Hf Hf Hf O O O Hf O O O O O Hf O O O O O O O Hf O O O O Hf O Hf O O Hf Hf O O O Hf O O O O O Hf O Hf Hf Hf Hf O Hf O O O Hf O Hf Li O Sn Sn O O O O Li", "tags": "101000101101001011110110100000111000111111111010111100001000001000010111221122212111221111121222212112122121221211111212211122222221111211122221111111111", "positions_angstrom": [[8.508, 8.384, 9.927], [10.096, 2.97, 5.934], [0.595, 9.997, 11.156], [10.276, 7.886, 8.057], [8.275, 9.634, 7.414], [0.673, 5.413, 7.176], [8.296, 4.865, 10.257], [6.567, 9.819, 5.269], [1.324, 6.553, 9.636], [0.893, 0.998, 11.715], [7.968, 6.648, 6.283], [7.396, 7.67, 12.324], [10.433, 0.871, 7.479], [6.603, 4.826, 8.275], [7.184, 7.997, 10.756], [10.237, 1.318, 5.924], [9.067, 1.459, 13.007], [4.494, 4.231, 13.02], [3.441, 0.571, 14.544], [1.733, 5.227, 10.432], [8.426, 7.992, 5.427], [3.418, 2.489, 11.069], [5.758, 3.674, 12.212], [3.906, 7.888, 7.833], [2.326, 5.408, 11.918], [9.047, 0.356, 5.3], [1.273, 0.52, 8.31], [5.052, 3.951, 6.453], [8.095, 9.594, 5.801], [8.754, 8.41, 8.366], [5.762, 4.213, 10.681], [4.617, 9.096, 10.714], [3.105, 2.767, 9.497], [2.573, 0.771, 5.77], [4.541, 2.48, 6.904], [5.128, 10.182, 5.934], [4.571, 8.208, 12.064], [10.273, 2.124, 12.125], [8.986, 10.323, 13.018], [7.456, 10.088, 13.481], [6.765, 5.149, 9.83], [6.233, 9.302, 10.541], [4.157, 1.316, 12.032], [2.708, 4.337, 9.467], [0.334, 4.476, 10.571], [2.347, 10.496, 7.205], [3.595, 1.391, 15.87], [4.578, 6.407, 7.684], [9.518, 3.858, 9.937], [9.42, 2.491, 10.768], [6.429, 6.691, 10.156], [5.645, 2.017, 12.248], [7.896, 7.128, 7.852], [5.435, 1.147, 6.616], [3.135, 2.264, 6.108], [9.962, 4.317, 6.896], [9.515, 9.82, 11.568], [4.354, 2.448, 8.511], [2.32, 7.533, 7.594], [6.473, 6.124, 5.926], [8.878, 5.3, 6.173], [1.109, 0.936, 5.089], [4.014, 8.474, 9.354], [0.96, 6.769, 8.07], [9.624, 3.639, 8.343], [4.681, 8.892, 6.819], [5.628, 5.337, 7.077], [1.848, 1.882, 8.985], [3.78, 10.468, 5.01], [1.462, 8.868, 11.959], [0.579, 3.223, 12.972], [0.907, 10.006, 9.547], [6.742, 5.108, 19.489], [7.997, 1.606, 21.071], [7.633, 5.896, 13.646], [6.822, 1.57, 17.386], [9.466, 5.11, 19.676], [6.743, 1.607, 19.488], [6.705, -0.143, 21.445], [1.678, 4.925, 17.336], [6.704, 6.863, 21.445], [2.302, 9.986, 14.839], [5.579, 3.296, 17.876], [10.72, 5.106, 15.849], [1.45, 3.359, 21.437], [10.582, 6.858, 19.964], [5.459, 8.696, 15.635], [2.709, 4.189, 15.147], [8.044, 3.363, 17.522], [5.897, 8.802, 13.592], [9.671, -0.316, 16.135], [7.999, 8.605, 21.071], [8.072, 6.695, 17.535], [4.218, 1.609, 19.685], [6.746, 8.603, 19.487], [10.58, 3.358, 19.963], [1.451, -0.142, 21.438], [2.854, 6.824, 17.006], [9.467, 8.607, 19.677], [5.558, 6.975, 17.696], [0.558, 8.186, 15.704], [5.33, 6.861, 19.975], [5.258, 5.06, 15.985], [9.147, 6.856, 21.494], [3.892, 3.358, 21.497], [10.847, 6.889, 17.834], [6.704, 3.361, 21.446], [3.061, 3.666, 17.671], [9.145, 3.358, 21.489], [2.742, 8.607, 21.07], [10.764, 3.499, 17.796], [1.45, 6.858, 21.438], [5.9, 6.784, 14.132], [7.161, 4.108, 12.885], [6.822, 5.102, 17.367], [3.1, 1.703, 13.313], [4.298, 3.225, 16.24], [1.493, 5.102, 19.481], [9.355, 6.713, 13.996], [2.744, 5.106, 21.069], [7.999, 5.108, 21.07], [8.357, 8.568, 15.901], [10.93, -0.472, 17.654], [5.655, -0.14, 17.844], [10.58, -0.141, 19.965], [4.215, 8.611, 19.685], [3.891, -0.141, 21.5], [4.216, 5.11, 19.683], [1.49, 1.606, 19.483], [9.146, -0.143, 21.492], [5.331, -0.141, 19.976], [4.657, -0.007, 13.607], [9.466, 6.764, 16.035], [1.597, 8.368, 17.466], [6.834, 8.713, 17.334], [5.332, 3.361, 19.974], [9.558, 1.612, 15.678], [2.493, 3.832, 13.265], [8.056, 5.081, 15.546], [1.492, 8.604, 19.483], [9.463, 1.607, 19.676], [2.744, 1.608, 21.069], [3.89, 6.858, 21.498], [9.533, 3.464, 16.264], [6.918, 1.634, 13.861], [8.115, 0.001, 17.366], [1.434, 8.486, 13.904], [4.452, 6.88, 15.769], [10.102, 9.776, 14.063], [3.042, 7.27, 14.232], [6.162, 2.133, 15.616], [3.989, 0.068, 11.009], [3.807, 6.541, 12.606]]}, "run_times": ["melt and quench of 2 cells with the learned potential PET-MAD, 64 runs (153 atoms): 2,410 to 6,810 s each on 4 vCPUs (AMD EPYC, Intel Xeon).", "r²SCAN relaxation, 128 runs (153 atoms): 100 to 807 s each on 16 vCPUs (AMD EPYC, Intel Xeon).", "HSE06 single point, 4 runs (153 atoms): 536 to 932 s each on 16 vCPUs (AMD EPYC, Intel Xeon)."]}